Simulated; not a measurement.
{"formula": "BaPmAgTe3", "space_group": "Cmcm", "property": "electric field gradients and quadrupole couplings", "method": {"name": "r²SCAN+rVV10", "program": "our DFT code", "known_error": "In our tests on 74 crystals, 83 quadrupole couplings of various elements lay typically 10% from the measured ones, and within 25% four times in five, though small ones can be far off."}, "notes": ["The gradients are for atoms at rest. Vzz is the tensor's principal value of largest size. A coupling is the size of eQVzz/h, for the isotope's tabulated quadrupole moment Q (Stone, IAEA, INDC(NDS)-0833, 2021). A site's number counts its element's sites in the structure's order.", "Spin–orbit coupling is left out, which can move the gradients at and beside Te. In our tests it moved some heavy elements' by next to nothing, and Bi's in Bi₂Se₃ by over half.", "Any hyperfine field from the 4f moments of Pm is left out.", "The remaining notes are on the crystal's structure and ground state.", "Pm is calculated as trivalent, with its 4f electrons held in the core, so their moment and levels are left out. Its PAW file is pslibrary's, regenerated with an added f projector that was set by agreement with VASP.", "r²SCAN+rVV10 puts Cu's and Ag's filled d levels too high, so such a compound's gap is typically 0.6 to 1.1 eV too narrow, and can close.", "With spin–orbit coupling a gap in r²SCAN+rVV10 is usually too narrow, so it needn't be nearer the real one than the gap without.", "The ground state's values with spin–orbit coupling are our DFT code's without it, plus the changes that VASP finds in r²SCAN, since our DFT code can't add it with our PAW files that hold 4f electrons in the core."], "caution": "Some of these results are doubtful; see the notes after them.", "structure": {"cell": {"a": 4.544, "b": 15.039, "c": 11.569}, "sites": [["Ag", "4c", 0, 0.4699, 0.25], ["Ba", "4c", 0, 0.7541, 0.25], ["Pm", "4a", 0, 0, 0], ["Te", "4c", 0, 0.0812, 0.25], ["Te", "8f", 0, 0.3587, 0.0559]], "relaxed_in": "r²SCAN+rVV10", "starting_structure": "a guess, made by putting other elements into another crystal's structure, and relaxing or resizing it with learned potentials"}, "values": {"sites": {"Ag": {"Vzz_1e21_V_per_m2": 1.52, "asymmetry": 0.76}, "Ba": {"Vzz_1e21_V_per_m2": -2.98, "asymmetry": 0.06, "Vzz_axis": "along a", "isotope": "137Ba", "quadrupole_coupling_size_MHz": 17.0, "highest_NQR_line_MHz": 8.52}, "Pm": {"Vzz_1e21_V_per_m2": null}, "Te1": {"Vzz_1e21_V_per_m2": -12.7, "asymmetry": 0.44}, "Te2": {"Vzz_1e21_V_per_m2": 14.8, "asymmetry": 0.14}}}, "ground_state": {"method": "r²SCAN+rVV10", "program": "our DFT code", "energy_above_hull_meV_per_atom": 0, "magnetic_order_without_4f_moments": "none"}, "notes_on_the_results": {"notes": ["In 10²¹ V/m², Vzz comes out as +2.55 (asymmetry 0.89) at Pm. That isn't given as a value, since the 4f electrons are frozen as a round shell, which leaves out their own gradient.", "Where the asymmetry is near 1, Vzz's sign and axis say little.", "The remaining notes are on the crystal's structure and ground state.", "The ground state's band edges weren't searched for again with spin–orbit coupling, so its gap with that may be too wide."]}, "run_times": {"this_property": ["Our DFT code, r²SCAN+rVV10 single point with electric field gradients (12 atoms, 120 k-points): 40 s on 4 vCPUs (Intel Xeon)."]}}